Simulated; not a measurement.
{"material": "amorphous Al₀.₆Nd₀.₄O₁.₅ on Si", "family": "amorphous insulators on silicon, germanium and other cubic channels", "design": {"channel": "Si", "host": "Al", "guest": "Nd", "share": 0.4, "nitrogen": 0}, "what": "one cell of amorphous Al₀.₆Nd₀.₄O₁.₅", "formula": "Al26Nd18O66", "method": "Quenched from the melt with the learned potential PET-MAD, which also gave the vibrations, and relaxed with its cell in r²SCAN (our DFT code). The gap with vibrations is from one snapshot, so its difference from the gap at rest is noisy. A gap is at Γ. It passes over one filled level for every 20 anions, and up to as many empty ones that are spread over fewer than ten atoms. The optical permittivity is from r²SCAN in VASP.", "check_against_measurements": {"summary": "This method failed its check, against internal photoemission from one group on 12 channels and photoemission from seven groups on silicon. Between channels, a change in the insulator's conduction edge over the channel's valence edge was 0.68 eV off (root mean square), where 0.5 was allowed and predicting no change gives 0.70. A change of insulator was 0.69 eV off for electrons, against 0.64, and 0.87 for holes, against 0.92. Without silica, both were about twice as far off as predicting no change. Against internal photoemission, the conduction edges of insulators other than silica lay 0.5 eV too low on silicon, on average, and 0.5 eV too high on germanium. Barriers for holes were 0.7 eV too high on average, and Al₂O₃'s and HfO₂'s on silicon 0.9 to 2.3 eV too high. Nine of the alloy channels weren't compared, SiGe among them. The channel's gap, which the barrier for electrons subtracts, is unchecked, as are the density, the permittivity and the bonds.", "properties": {}}, "known_limit": "Where our DFT code holds a lanthanide's 4f shell in the core, it uses pslibrary's PAW files with an added f projector. That projector was set by agreement with VASP, so a repeat in VASP isn't wholly independent.", "caveats": ["The learned potential treated Nd as La. DFT has Nd with its 4f shell in the core, so the edges leave out any 4f levels.", "By our own rule, a cell is partly crystallised if its cations' strongest Bragg peak is over half a perfect crystal's. Glassy ones have 0.15 to 0.4 of it, and some lie between.", "The hybrid's gaps of these glasses can miss those of real films by about 2 eV either way. Silica's is 9.9 eV against a measured 8.9 (Afanas'ev and Stesmans, 2000)."], "quench_ps": 14.4, "partly_crystallised": false, "density_g_cm3": 4.869, "optical_permittivity_zz": 3.354, "gap_ev": {"r2scan": 4.198, "hse06": 5.21, "dielectric_dependent_pbe0": 6.396, "dielectric_dependent_pbe0_with_vibrations": 6.205}, "cations": {"Al": {"anions_around": 4.154, "median_bond_angstrom": 1.77}, "Nd": {"anions_around": 7.389, "median_bond_angstrom": 2.471}}, "largest_force_left_ev_angstrom": 0.016, "structure_from_learned_potential": {"lattice_angstrom": [[11.517, 0.0, 0.0], [0.0, 11.517, 0.0], [0.0, 0.0, 11.517]], "sites_fractional": [["Al", 0.3988, 0.3076, 0.3824], ["O", 0.2338, 0.2854, 0.4], ["O", 0.627, 0.3468, 0.6333], ["Nd", 0.0986, 0.7121, 0.3949], ["O", 0.7615, 0.5331, 0.2818], ["Nd", 0.983, 0.8113, 0.0925], ["O", 0.3851, 0.9052, 0.6502], ["O", 0.2348, 0.2289, 0.8169], ["Nd", 0.6371, 0.5214, 0.7825], ["O", 0.4424, 0.0952, 0.7843], ["O", 0.825, 0.4794, 0.867], ["O", 0.4563, 0.3439, 0.7953], ["O", 0.5805, 0.0346, 0.552], ["Nd", 0.9499, 0.4121, 0.3084], ["O", 0.5699, 0.8533, 0.7758], ["Al", 0.385, 0.6086, 0.4068], ["Nd", 0.6606, 0.4936, 0.4663], ["Nd", 0.9483, 0.0413, 0.8403], ["Nd", 0.7558, 0.2905, 0.0123], ["O", 0.0057, 0.2649, 0.4889], ["Al", 0.1214, 0.9677, 0.6362], ["O", 0.7188, 0.6229, 0.6212], ["O", 0.3807, 0.7262, 0.5008], ["Nd", 0.6488, 0.1819, 0.3833], ["O", 0.886, 0.2565, 0.1944], ["Al", 0.2422, 0.323, 0.1389], ["O", 0.4912, 0.0712, 0.1107], ["Al", 0.3664, 0.5681, 0.7196], ["O", 0.1587, 0.4197, 0.2276], ["Nd", 0.2137, 0.6071, 0.1224], ["O", 0.1022, 0.4983, 0.4564], ["O", 0.9402, 0.6376, 0.7294], ["Nd", 0.5053, 0.7396, 0.9837], ["Al", 0.8974, 0.3771, 0.7788], ["Al", 0.552, 0.7474, 0.2512], ["O", 0.198, 0.1749, 0.1572], ["Al", 0.7653, 0.8976, 0.351], ["Al", 0.2964, 0.7907, 0.6075], ["O", 0.8346, 0.2421, 0.8087], ["O", 0.0406, 0.1884, 0.9651], ["O", 0.7678, 0.0853, 0.0756], ["O", 0.6178, 0.6775, 0.1334], ["Al", 0.3819, 0.2183, 0.8523], ["O", 0.2535, 0.0002, 0.356], ["O", 0.3646, 0.8959, 0.9107], ["Al", 0.866, 0.2859, 0.5415], ["Al", 0.7231, 0.8653, 0.8587], ["O", 0.6145, 0.2731, 0.1626], ["O", 0.8716, 0.8862, 0.9241], ["O", 0.9881, 0.6129, 0.2411], ["Al", 0.868, 0.588, 0.6046], ["Al", 0.4454, 0.4334, 0.9468], ["O", 0.4542, 0.1601, 0.3559], ["Al", 0.8292, 0.0018, 0.5972], ["O", 0.7863, 0.893, 0.5026], ["O", 0.6325, 0.9085, 0.9788], ["Al", 0.0949, 0.1007, 0.0758], ["O", 0.3806, 0.321, 0.2133], ["O", 0.1396, 0.9362, 0.785], ["O", 0.1905, 0.3911, 0.0072], ["O", 0.3922, 0.2715, 0.5622], ["Nd", 0.5685, 0.4797, 0.1848], ["Al", 0.4734, 0.2224, 0.1315], ["O", 0.2583, 0.6117, 0.3189], ["O", 0.0467, 0.3795, 0.8018], ["O", 0.7288, 0.7048, 0.8662], ["Nd", 0.1076, 0.127, 0.368], ["O", 0.1895, 0.7387, 0.958], ["Al", 0.8636, 0.6327, 0.8697], ["Al", 0.854, 0.6503, 0.3066], ["O", 0.9738, 0.9985, 0.6344], ["O", 0.7638, 0.9735, 0.7382], ["O", 0.7932, 0.0425, 0.313], ["O", 0.2515, 0.4715, 0.7157], ["O", 0.6264, 0.1631, 0.925], ["Al", 0.2143, 0.4485, 0.3691], ["O", 0.8727, 0.4223, 0.6305], ["Al", 0.442, 0.942, 0.7885], ["Al", 0.2129, 0.8819, 0.9072], ["O", 0.2845, 0.6959, 0.7224], ["Al", 0.6239, 0.0501, 0.03], ["O", 0.4256, 0.793, 0.1759], ["Al", 0.475, 0.3668, 0.6415], ["O", 0.3973, 0.5259, 0.0675], ["O", 0.5997, 0.4366, 0.9746], ["O", 0.1617, 0.8411, 0.5578], ["O", 0.997, 0.0406, 0.1771], ["Nd", 0.1223, 0.5986, 0.8184], ["O", 0.4447, 0.5678, 0.8524], ["O", 0.522, 0.624, 0.3431], ["Nd", 0.376, 0.0672, 0.5141], ["O", 0.5485, 0.3639, 0.3774], ["O", 0.7876, 0.3386, 0.4239], ["O", 0.9753, 0.6474, 0.9678], ["O", 0.3568, 0.4596, 0.4276], ["Nd", 0.5942, 0.8343, 0.5696], ["O", 0.1804, 0.0959, 0.5757], ["O", 0.1496, 0.9696, 0.0189], ["Al", 0.8598, 0.1058, 0.1918], ["O", 0.8918, 0.6255, 0.4584], ["O", 0.8529, 0.7991, 0.275], ["Al", 0.1304, 0.2984, 0.9028], ["O", 0.7972, 0.1512, 0.5703], ["O", 0.4777, 0.5213, 0.6257], ["O", 0.6208, 0.8467, 0.3435], ["Nd", 0.6433, 0.1574, 0.7267], ["O", 0.1468, 0.7943, 0.2104], ["Nd", 0.1767, 0.3151, 0.6127], ["Nd", 0.3129, 0.9523, 0.1788], ["O", 0.4044, 0.278, 0.997]]}, "structure_after_r2scan": {"lattice_angstrom": [[11.818, -0.131, 0.248], [-0.131, 11.006, 0.006], [0.248, 0.006, 11.422]], "sites_fractional": [["Al", 0.4042, 0.3098, 0.3952], ["O", 0.2445, 0.2778, 0.3921], ["O", 0.6236, 0.3307, 0.6299], ["Nd", 0.1069, 0.7058, 0.385], ["O", 0.7628, 0.5417, 0.2843], ["Nd", 0.9891, 0.7959, 0.0882], ["O", 0.3465, 0.9226, 0.6609], ["O", 0.2292, 0.2342, 0.801], ["Nd", 0.6314, 0.5157, 0.7798], ["O", 0.4408, 0.0973, 0.7998], ["O", 0.8122, 0.4663, 0.8606], ["O", 0.4571, 0.3467, 0.7953], ["O", 0.5682, 0.0349, 0.5648], ["Nd", 0.9482, 0.4144, 0.3041], ["O", 0.5296, 0.8371, 0.7689], ["Al", 0.3864, 0.615, 0.4044], ["Nd", 0.6664, 0.5007, 0.4619], ["Nd", 0.9578, 0.0505, 0.8498], ["Nd", 0.7542, 0.3006, 0.0124], ["O", 0.0057, 0.2587, 0.4708], ["Al", 0.1169, 0.9618, 0.6367], ["O", 0.7211, 0.6226, 0.6197], ["O", 0.3831, 0.7336, 0.506], ["Nd", 0.6533, 0.1829, 0.4253], ["O", 0.8823, 0.2814, 0.1722], ["Al", 0.2849, 0.3028, 0.135], ["O", 0.5024, 0.0606, 0.1236], ["Al", 0.3688, 0.5694, 0.7225], ["O", 0.189, 0.407, 0.2035], ["Nd", 0.2204, 0.5999, 0.1081], ["O", 0.1042, 0.4914, 0.4321], ["O", 0.9367, 0.6354, 0.7288], ["Nd", 0.5085, 0.7424, 0.9819], ["Al", 0.8947, 0.3674, 0.7723], ["Al", 0.5568, 0.754, 0.2474], ["O", 0.2164, 0.158, 0.1535], ["Al", 0.7642, 0.907, 0.3517], ["Al", 0.2867, 0.7876, 0.6121], ["O", 0.8394, 0.2253, 0.8156], ["O", 0.0534, 0.2038, 0.969], ["O", 0.7753, 0.0866, 0.0717], ["O", 0.6211, 0.6792, 0.1277], ["Al", 0.3667, 0.2245, 0.8489], ["O", 0.2638, 0.9881, 0.353], ["O", 0.3451, 0.897, 0.9263], ["Al", 0.8725, 0.2822, 0.5349], ["Al", 0.7459, 0.8619, 0.8733], ["O", 0.6334, 0.2708, 0.1831], ["O", 0.881, 0.8838, 0.932], ["O", 0.989, 0.6173, 0.2355], ["Al", 0.868, 0.5891, 0.6039], ["Al", 0.4418, 0.4395, 0.9507], ["O", 0.4696, 0.1537, 0.3541], ["Al", 0.8335, 0.9951, 0.6083], ["O", 0.7815, 0.8957, 0.5049], ["O", 0.6358, 0.9102, 0.9683], ["Al", 0.0953, 0.11, 0.0809], ["O", 0.4066, 0.3156, 0.2193], ["O", 0.131, 0.939, 0.7873], ["O", 0.1691, 0.4561, 0.9558], ["O", 0.39, 0.2646, 0.5594], ["Nd", 0.5679, 0.4791, 0.1853], ["Al", 0.5047, 0.1927, 0.2052], ["O", 0.2682, 0.6129, 0.3116], ["O", 0.0418, 0.3709, 0.7761], ["O", 0.7258, 0.7002, 0.8631], ["Nd", 0.1198, 0.1201, 0.3625], ["O", 0.1632, 0.7347, 0.9587], ["Al", 0.857, 0.6249, 0.8681], ["Al", 0.8597, 0.659, 0.3083], ["O", 0.973, 0.9966, 0.644], ["O", 0.7585, 0.9606, 0.7449], ["O", 0.7821, 0.062, 0.3162], ["O", 0.2553, 0.4709, 0.6999], ["O", 0.6257, 0.1718, 0.9342], ["Al", 0.2243, 0.4459, 0.3517], ["O", 0.8712, 0.4173, 0.6264], ["Al", 0.4184, 0.9392, 0.7926], ["Al", 0.1975, 0.8816, 0.9084], ["O", 0.2829, 0.6976, 0.7348], ["Al", 0.6305, 0.0522, 0.0348], ["O", 0.435, 0.798, 0.1738], ["Al", 0.4766, 0.3613, 0.6383], ["O", 0.4021, 0.5342, 0.0747], ["O", 0.5916, 0.4361, 0.9778], ["O", 0.1531, 0.8249, 0.5596], ["O", 0.9968, 0.0695, 0.1954], ["Nd", 0.1152, 0.5934, 0.8155], ["O", 0.447, 0.5745, 0.8536], ["O", 0.5242, 0.6243, 0.3427], ["Nd", 0.3688, 0.0557, 0.5076], ["O", 0.5487, 0.3657, 0.3936], ["O", 0.7931, 0.3401, 0.4235], ["O", 0.9567, 0.6337, 0.9704], ["O", 0.3524, 0.4613, 0.4315], ["Nd", 0.5951, 0.8306, 0.5784], ["O", 0.1771, 0.0924, 0.5659], ["O", 0.1245, 0.9683, 0.0186], ["Al", 0.856, 0.1243, 0.1917], ["O", 0.9008, 0.6283, 0.4566], ["O", 0.8575, 0.8126, 0.2723], ["Al", 0.1314, 0.3186, 0.8879], ["O", 0.797, 0.148, 0.5789], ["O", 0.4858, 0.5238, 0.6273], ["O", 0.6244, 0.8503, 0.3463], ["Nd", 0.6405, 0.1453, 0.7412], ["O", 0.1553, 0.794, 0.2028], ["Nd", 0.1788, 0.314, 0.6008], ["Nd", 0.3059, 0.9414, 0.1659], ["O", 0.3564, 0.2999, 0.9915]]}, "run_times": ["r²SCAN and HSE06 on the channel's crystal in our DFT code (8 atoms): 26 s on 16 vCPUs (Intel Xeon).", "melt, quench and vibrations of the glass with PET-MAD, 6 runs (110 atoms): 1,708 to 1,842 s each on 4 vCPUs (Intel Xeon).", "r²SCAN relaxation of the glass in our DFT code, 6 runs (110 atoms): 166 to 825 s each on 16 vCPUs (AMD EPYC, Intel Xeon).", "levels of the glass in our DFT code, once with HSE06 and twice with dielectric-dependent PBE0, 6 runs (110 atoms): 182 to 276 s each on 16 vCPUs (AMD EPYC).", "melt and quench of the insulator on the channel with PET-MAD, 10 runs (224 atoms): 837 to 1,751 s each on 16 vCPUs (AMD EPYC).", "r²SCAN relaxation of the stack in our DFT code, 10 runs (224 atoms): 132 to 279 s each on 16 vCPUs (AMD EPYC, Intel Xeon)."]}